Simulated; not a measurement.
{"material": "amorphous Sb₁₅Se₅₁S₃₄", "family": "infrared chalcogenide glasses", "design": {"base": "Se", "second": "Sb", "second_percent": 15, "third": "S", "third_percent": 34, "fourth": null, "fourth_percent": 0}, "nominal_atomic_percent": {"S": 34.0, "Sb": 15.0, "Se": 51.0}, "method": "One cell of this glass. A learned potential (a NEP) made a melt of about 100 atoms at 1400 K. The DFT code then cooled it on r²SCAN+rVV10's own forces, from 1200 to 300 K at 14 K/ps under 0.3 GPa, at Γ, with large-core PAW datasets, a cutoff of 300 eV, a smearing of 0.15 eV, steps of 7 fs and a loose convergence of the electrons. It then relaxed the atoms and the volume at 0 K, with its usual datasets. One cell's values scatter about the glass's. The load was chosen to bring six trial glasses near their measured densities when a learned potential cooled them. So fast a quench leaves more disorder than a real glass has, and the composition may really crystallise or unmix. The DFT code calculated the cells in r²SCAN+rVV10 at Γ, without spin. A cell counts as relaxed if no force is over 0.15 eV/Å. A learned potential proposes how the ions follow a strain or a field, and directions in which it slides are pinned. That can leave one cell's modulus a fifth too high. The moduli are Voigt's averages, an upper bound. Neighbours are counted within 0.4 Å of the sum of their covalent radii but not across four-membered rings, and their means are over the atoms. The mean bond length averages each kind of bond's median. The formation energy is from the elements' crystals, in the same build and at the same cutoff but on their own k-meshes, with no correction. The electrons' responses are plain r²SCAN's. ε∞ and the Born charges are by perturbation theory, on a shifted 2×2×2 mesh. The spectrum is the DFT code's, of independent electrons on a 2×2×2 mesh, with the empty bands raised by HSE06's shift. Tauc's line is fitted where α is 100,000 to 400,000 per cm. The index is at 1550 nm, from that spectrum alone. The index leaves out the defects' absorption, below the Tauc gap or under 0.25 eV in r²SCAN. From that cut up to the foot of the range of Tauc's fit, or to 0.2 eV above the cut if that is higher, ε₂ is capped by a curve of Tauc's form, (1 − cut/E)², which is scaled to meet the spectrum there, so that ε₂ falls to zero with no step. That shape is a choice. The cut, and the share of ε₂ that the cap keeps, are the whole glass's. A nearly gapless cell's index can be a fifth from the others'.", "check_against_measurements": "None of these values has been checked against measurements.", "atoms_in_the_cell": {"S": 34, "Sb": 16, "Se": 52}, "density_g_per_cm3": 3.862, "youngs_modulus_gpa": null, "mean_coordination": 2.157, "mean_bond_length_angstrom": 2.386, "formation_energy_ev_per_atom": -0.012, "static_dielectric_constant": 9.015, "refractive_index": 2.524, "tauc_gap_ev": null, "bulk_modulus_gpa": null, "shear_modulus_gpa": null, "electronic_dielectric_constant": 6.654, "hse06_gap_between_levels_at_gamma_ev": 2.102, "failures": [], "structure_relaxed_by_dft": {"cubic_cell_side_angstrom": 14.537, "positions_angstrom": {"S": [[12.903, 2.131, 8.108], [4.167, 2.3, 4.178], [1.683, 3.494, 8.723], [13.786, 10.204, 4.444], [7.528, 0.273, 11.582], [9.437, 6.791, 6.155], [3.468, 13.22, 12.019], [8.858, 8.229, 13.232], [12.163, 1.409, 6.308], [9.739, 3.419, 10.946], [13.934, 7.854, 7.972], [10.87, 0.374, 12.378], [11.04, 12.846, 7.406], [12.871, 11.796, 14.486], [11.77, 10.121, 4.901], [1.749, 9.378, 1.706], [9.281, 0.163, 4.098], [14.298, 11.578, 9.51], [0.987, 0.529, 3.956], [12.329, 5.767, 2.036], [3.716, 1.795, 6.133], [4.216, 1.762, 10.557], [7.422, 5.908, 9.032], [7.63, 12.762, 7.235], [5.561, 6.587, 5.998], [0.481, 0.403, 10.377], [0.504, 7.9, 2.406], [0.506, 13.115, 3.582], [12.085, 1.908, 2.957], [0.203, 8.344, 4.403], [9.048, 2.997, 5.966], [5.365, 9.097, 12.849], [9.473, 8.184, 0.633], [11.299, 7.244, 3.053]], "Sb": [[1.26, 8.524, 9.524], [8.051, 0.534, 13.995], [0.734, 1.322, 8.079], [5.409, 11.991, 3.178], [3.194, 7.366, 6.327], [9.702, 5.317, 8.099], [6.646, 2.426, 10.929], [11.852, 6.923, 5.487], [3.215, 0.434, 2.878], [12.008, 11.003, 12.314], [5.786, 12.338, 14.142], [4.161, 8.645, 1.656], [10.874, 4.079, 3.124], [10.686, 5.103, 12.503], [6.864, 9.158, 7.869], [11.758, 10.51, 7.401]], "Se": [[7.166, 3.012, 4.966], [5.017, 9.552, 3.958], [14.483, 8.555, 13.142], [13.033, 5.988, 8.752], [9.435, 11.518, 12.599], [14.031, 3.202, 0.697], [7.743, 8.333, 2.042], [4.169, 14.191, 10.071], [14.366, 11.072, 7.319], [10.527, 0.512, 2.265], [1.799, 3.338, 12.303], [2.485, 12.867, 6.587], [3.041, 6.765, 8.814], [6.756, 1.683, 8.408], [3.776, 4.223, 13.279], [8.653, 9.698, 5.984], [3.57, 7.843, 12.612], [11.274, 1.825, 10.753], [12.298, 0.767, 14.023], [10.196, 3.498, 0.046], [12.12, 8.531, 13.14], [3.198, 11.267, 11.058], [2.335, 5.048, 5.427], [8.322, 6.171, 12.556], [12.306, 4.426, 5.295], [5.639, 5.318, 1.687], [7.893, 3.08, 14.383], [7.477, 6.138, 2.879], [4.466, 5.823, 11.744], [1.362, 3.648, 2.014], [11.045, 6.921, 9.741], [8.014, 11.874, 5.283], [4.416, 14.258, 6.457], [2.819, 2.108, 0.97], [3.708, 6.27, 2.667], [5.573, 0.336, 0.22], [5.869, 11.556, 7.885], [6.046, 5.036, 7.495], [5.361, 10.282, 10.95], [12.601, 13.832, 6.098], [2.192, 11.884, 4.486], [8.947, 1.459, 7.676], [0.513, 7.001, 11.473], [7.437, 11.694, 1.558], [3.728, 11.781, 1.078], [13.385, 13.578, 9.799], [7.278, 0.871, 3.736], [9.061, 11.512, 10.294], [0.679, 4.359, 6.915], [0.013, 4.469, 13.302], [13.917, 13.615, 13.795], [8.434, 9.219, 9.964]]}}, "notes_on_the_results": {"why_null": "Values of tauc_gap_ev that aren't known to be sound are left out. Values of youngs_modulus_gpa, bulk_modulus_gpa and shear_modulus_gpa that aren't known to be sound are left out."}, "run_times": ["melt and quench on a learned NEP in LAMMPS, and an anneal on PET-MAD-S 1.6, of which only 4 hot melts are used here, 6 runs (96 to 104 atoms): 1,198 to 1,340 s each on 4 vCPUs (AMD EPYC).", "r²SCAN+rVV10 dynamics in the DFT code, for one of a quench's four stages, 16 runs (96 to 104 atoms): 258 to 519 s each on one H100.", "r²SCAN+rVV10 relaxation, 4 runs (96 to 104 atoms): 133 to 472 s each on 8 vCPUs (AMD EPYC).", "r²SCAN optical spectrum and HSE06 levels in the DFT code, 4 runs (96 to 104 atoms): 104 to 291 s each on 16 vCPUs (AMD EPYC, Intel Xeon).", "r²SCAN+rVV10 elastic constants in the DFT code, with the ions' moves proposed by the learned potential PET-MAD-S 1.6, 4 runs (96 to 104 atoms): 197 to 325 s each on 16 vCPUs (AMD EPYC).", "r²SCAN response to a field in the DFT code, 4 runs (96 to 104 atoms): 18 to 20 s each on one H100.", "r²SCAN+rVV10 force constants in the DFT code, along moves proposed by the learned potential PET-MAD-S 1.6, 4 runs (96 to 104 atoms): 125 to 213 s each on 16 vCPUs (AMD EPYC, Intel Xeon)."]}